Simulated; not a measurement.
{"layers_of": "NH", "formula": "HN", "series": "Only the coverage changes.", "face": "CoSi₂(111)", "about": "Part of a network of reactions for the thermal atomic layer deposition of CoSi2 on itself. The slab was cut from the crystal at rev-vdW-DF2's lattice (a = 5.349 Å), and is 10.7 Å thick, with its lowest 50% of atoms held and Si outermost. In rev-vdW-DF2 it had the lowest surface energy of 18 endings of 9 low-index faces that aren't polar, each in its smallest cell, at chemical potentials midway between those of the film's equilibria with its two neighbouring solids. In rev-vdW-DF2's tests of this slab with Cl, CO and an adatom, a finer k-mesh than the energies' moved an energy of adsorption by up to 0.02 eV (1.6%), a wider cell (where the site was the same) by 0.01 eV (1.2%), and more held layers by 0.09 eV (7.5%), where the percentages are of those energies' mean size.", "method": "Plane-wave PAW DFT in our DFT code. rev-vdW-DF2 made the structures and vibrations, from starts that learned potentials proposed, and r²SCAN+rVV10, optB88-vdW and RPBE are single points on those structures. optB88-vdW is close kin to rev-vdW-DF2, so their agreement shows little. RPBE has no dispersion, so it binds large fragments too weakly, to the slab and to each other. A star marks what is adsorbed. Energies are electronic, with no zero-point energy unless they say so. PET-MAD ran with D3 dispersion. The slab is Co36Si72, with its lowest 54 atoms held, in a cell of 1.12 nm² by 27.5 Å, with a dipole correction. Its k-mesh is 2×2 shifted for structures and 3×3 shifted for energies, which are extrapolated from a Gaussian smearing of 0.2 eV. Each energy had a search for lower electronic states. rev-vdW-DF2's also tested for a magnet, and the other methods have spin only where it found one. Each layer is the lowest that was found with every copy whole and touching the slab, and with no atom of the slab over about 1.8 Å from its site. It has to repeat with the cell, so an order that doesn't fit is missed. Copies may not come within bonding distance, of about 1.25 single bonds, except by metal, Si or B atoms, or as bare P. Nothing here tests a layer against breaking up, or against a compound of the film.", "known_errors": ["Against 9 binding energies of H, O and small molecules on Ru, Rh and Ir, derived from measurements, the mean absolute error was 0.33 eV (29% of the mean size) in rev-vdW-DF2, 0.49 (43%) in r²SCAN+rVV10, 0.33 (29%) in optB88-vdW and 0.29 (25%) in RPBE. In rev-vdW-DF2, all of them were too strong. RPBE's error is mostly that of NH₃ and two alkanes, which it binds too weakly or not at all. In rev-vdW-DF2, 7 differences between them of over 0.2 eV (0.61 on average) were 25% off, and 100% had the right sign. So rev-vdW-DF2 missed our pass mark (0.2 eV and 25%, with differences under 50% off and 85% right in sign). Trends between faces are barely tested. No measured case had a halogen, a precursor or a large ligand, or was on Mo or a compound.", "Against the 7 densest layers seen in vacuum on Ru and Rh, the mean absolute error was 0.10 of a layer (17% of the mean size) in rev-vdW-DF2, 0.14 (23%) in r²SCAN+rVV10, 0.10 (17%) in optB88-vdW and 0.08 (14%) in RPBE. Ours end where one more molecule binds by under 30 kT, partly at assumed temperatures, and Cl's and Br's were 56% and 31% too dense in rev-vdW-DF2, though slow sticking may limit the measured ones. Against 2 measured falls of binding with coverage on Ru, the mean absolute error was 0.18 eV (41% of the mean size) in rev-vdW-DF2, 0.15 (34%) in r²SCAN+rVV10, 0.18 (40%) in optB88-vdW and 0.07 (16%) in RPBE. So rev-vdW-DF2 met our pass mark (20% in the layers, and 0.2 eV and 50% in the falls). No measured case was of a large ligand, or on Mo or a compound.", "For 42 random fragments and faces, a search twice as long from another seed differed by 0.010 eV a copy on average over 216 counts (4% of their mean change with coverage), and 0.24 at worst, where no atom of the slab had moved by over 0.8 Å. Where one had, it was 0.037 eV a copy on average over 69 counts (11% of their mean change with coverage), and 0.23 at worst.", "In 54 random cases with no spin in the narrower cells, VASP's r²SCAN+rVV10 gave the changes in a copy's mean energy with coverage within 0.011 eV of this program's on average (2.4% of their mean size), and 0.05 eV at worst."], "search": "At each count the learned potential PET-MAD began 80 to 128 relaxations, of ordered and random arrangements and of changes to the lowest. Another learned potential also ranked the lowest, with short anneals. DFT relaxed up to 4 of each count, and a lower one may exist.", "reaction": "NH3(g) → NH* + H2(g)", "how_to_read": "A further copy's energy is the mean for those added since the row before. Structures have z from the clean slab's highest atom. Distances between copies leave out H. Only the last listed copy vibrates, with everything else still, and it needn't be a typical one.", "clean_face_in_rev-vdW-DF2": {"sides_Å": [[11.35, 0.0], [-5.67, 9.83]], "repeats_of_its_smallest_cell": 9, "work_function_eV": 5.15, "highest_atoms_Å": "Si 0.03 2.17 -1.44; Si -1.86 5.44 -1.44; Si -3.75 8.72 -1.44; Si 3.81 2.17 -1.44; Si 1.92 5.44 -1.44; Si 0.03 8.72 -1.44; Si 7.59 2.17 -1.44; Si 5.70 5.44 -1.44; Si 3.81 8.72 -1.44; Co 1.92 1.08 -0.68; Co 0.03 4.35 -0.68; Co -1.86 7.63 -0.68; Co 5.70 1.08 -0.68; Co 3.81 4.35 -0.68; Co 1.92 7.63 -0.68; Co 9.48 1.08 -0.68; Co 7.59 4.35 -0.68; Co 5.70 7.63 -0.68; Si 11.37 -0.01 0.00; Si 9.48 3.26 0.00; Si 7.59 6.54 0.00; Si 3.80 -0.01 0.00; Si 1.91 3.26 0.00; Si 0.02 6.54 0.00; Si 7.59 -0.01 0.00; Si 5.70 3.26 0.00; Si 3.80 6.54 0.00"}, "layers": [{"copies": 1, "per_nm²": 0.9, "each_further_copy_eV": {"rev-vdW-DF2": 0.29, "r²SCAN+rVV10": 0.42, "optB88-vdW": 0.21, "RPBE": 0.65, "range": "0.44 eV, 112% of their mean size (0.21 eV without RPBE)", "signs": "agree"}, "in_rev-vdW-DF2": {"copies_by_their_bonds": {"N to 1 Co and 2 Si": 1}, "bonds_to_the_slab_Å": {"N–Co": "2.00", "N–Si": "1.89"}, "mean_bader_charge_e": -1.28, "work_function_eV": 4.85, "largest_move_of_a_slab_atom_Å": 0.36, "the_last_copy's_wavenumbers_cm-1": "329 376 510 750 1005 3370", "structure_Å": "N -1.87 6.87 1.04; H -1.87 7.50 1.85"}}, {"copies": 4, "per_nm²": 3.6, "mean_of_all_copies_eV": {"rev-vdW-DF2": -0.1, "r²SCAN+rVV10": -0.13, "optB88-vdW": -0.17, "RPBE": 0.33}, "in_rev-vdW-DF2": {"copies_by_their_bonds": {"N to 1 Co and 2 Si": 3, "N to 2 Co and 1 Si": 1}, "bonds_to_the_slab_Å": {"N–Co": "2.05 to 2.29", "N–Si": "1.73 to 1.85"}, "to_the_nearest_other_copy_Å": "2.76 to 2.97", "mean_bader_charge_e": -1.33, "work_function_eV": 4.03, "largest_move_of_a_slab_atom_Å": 1.35, "the_last_copy_is_bonded": "N to 1 Co and 2 Si", "the_last_copy's_wavenumbers_cm-1": "329 493 528 745 994 3374", "structure_Å": "N 3.13 -0.30 0.69; H 2.57 -0.69 1.46; N 6.27 0.32 1.17; H 6.33 0.99 1.94; N -0.74 7.49 1.15; H -1.29 7.13 1.94; N 2.14 6.87 1.08; H 2.19 7.53 1.86"}}, {"copies": 6, "per_nm²": 5.4, "mean_of_all_copies_eV": {"rev-vdW-DF2": 0.03, "r²SCAN+rVV10": 0.02, "optB88-vdW": -0.04, "RPBE": 0.45}, "in_rev-vdW-DF2": {"copies_by_their_bonds": {"N to 1 Co and 2 Si": 4, "N to 1 Co and 1 Si": 1, "N to 2 Co and 1 Si": 1}, "bonds_to_the_slab_Å": {"N–Co": "2.03 to 2.27", "N–Si": "1.72 to 1.90"}, "to_the_nearest_other_copy_Å": "2.76 to 3.70", "mean_bader_charge_e": -1.29, "work_function_eV": 3.88, "largest_move_of_a_slab_atom_Å": 1.33, "the_last_copy_is_bonded": "N to 1 Co and 2 Si", "the_last_copy's_wavenumbers_cm-1": "294 508 552 664 972 3397", "structure_Å": "N 9.71 2.00 1.24; H 8.98 1.83 1.94; N 1.93 6.87 1.02; H 1.92 7.52 1.82; N -2.60 10.81 1.16; H -3.15 10.46 1.96; N 5.98 0.37 1.06; H 6.05 1.04 1.83; N 1.23 2.96 0.63; H 0.64 2.58 1.38; N 4.39 3.63 1.16; H 4.45 4.29 1.93"}}, {"copies": 9, "per_nm²": 8.1, "mean_of_all_copies_eV": {"rev-vdW-DF2": 0.01, "r²SCAN+rVV10": 0.0, "optB88-vdW": -0.07, "RPBE": 0.43}, "in_rev-vdW-DF2": {"copies_by_their_bonds": {"N to 1 Co and 2 Si": 5, "N to 1 Co and 1 Si": 2, "N to 2 Co and 1 Si": 1, "N to 2 Si": 1}, "bonds_to_the_slab_Å": {"N–Co": "2.04 to 2.25", "N–Si": "1.70 to 1.89"}, "to_the_nearest_other_copy_Å": "2.69 to 3.01", "mean_bader_charge_e": -1.32, "work_function_eV": 3.61, "largest_move_of_a_slab_atom_Å": 1.46, "the_last_copy_is_bonded": "N to 1 Co and 2 Si", "the_last_copy's_wavenumbers_cm-1": "308 447 536 739 970 3388", "structure_Å": "N -2.47 6.70 1.11; H -2.58 7.31 1.92; N 0.15 7.10 0.69; H 0.11 7.73 1.51; N -1.33 4.03 1.45; H -0.66 3.61 2.10; N 5.76 0.38 1.18; H 5.76 1.08 1.93; N 8.56 1.27 1.18; H 9.15 0.87 1.92; N 2.78 0.47 1.28; H 2.90 1.25 1.93; N 4.02 5.48 1.20; H 3.27 5.26 1.87; N 7.09 3.74 1.10; H 6.96 4.50 1.77; N 5.09 8.30 1.11; H 5.67 8.04 1.91"}}, {"copies": 11, "per_nm²": 9.9, "mean_of_all_copies_eV": {"rev-vdW-DF2": -0.02, "r²SCAN+rVV10": -0.04, "optB88-vdW": -0.11, "RPBE": 0.43}, "in_rev-vdW-DF2": {"copies_by_their_bonds": {"N to 1 Co and 2 Si": 8, "N to 2 Co and 2 Si": 1, "N to 1 Co and 1 Si": 1, "N to 2 Co and 1 Si": 1}, "bonds_to_the_slab_Å": {"N–Co": "1.98 to 2.22", "N–Si": "1.68 to 2.34"}, "to_the_nearest_other_copy_Å": "2.71 to 2.94", "work_function_eV": 3.02, "largest_move_of_a_slab_atom_Å": 1.55, "the_last_copy_is_bonded": "N to 1 Co and 2 Si", "the_last_copy's_wavenumbers_cm-1": "305 531 565 624 1027 3394", "structure_Å": "N -0.76 7.71 1.17; H -1.28 7.42 2.01; N -0.44 4.92 1.26; H 0.12 4.47 2.00; N -2.83 9.33 0.48; H -3.38 8.93 1.26; N 3.59 3.53 1.10; H 3.55 4.18 1.90; N 5.66 9.43 1.99; H 4.94 9.13 2.66; N 1.39 1.95 1.33; H 2.05 1.58 2.02; N 2.00 6.71 1.18; H 2.06 7.39 1.94; N 9.88 2.17 1.28; H 9.09 1.90 1.88; N -3.36 6.38 0.58; H -2.87 6.13 1.44; N 4.95 6.98 1.08; H 4.87 7.18 2.08; N 6.35 4.30 1.13; H 6.83 4.05 2.00"}}, {"copies": 12, "per_nm²": 10.8, "mean_of_all_copies_eV": {"rev-vdW-DF2": 0.01, "r²SCAN+rVV10": -0.01, "optB88-vdW": -0.09, "RPBE": 0.46}, "in_rev-vdW-DF2": {"copies_by_their_bonds": {"N to 1 Co and 2 Si": 6, "N to 2 Si": 2, "N to 1 Co and 1 Si": 2, "N to 2 Co and 1 Si": 2}, "bonds_to_the_slab_Å": {"N–Co": "2.04 to 2.20", "N–Si": "1.69 to 1.85"}, "to_the_nearest_other_copy_Å": "2.63 to 2.89", "mean_bader_charge_e": -1.37, "work_function_eV": 3.17, "largest_move_of_a_slab_atom_Å": 1.53, "the_last_copy_is_bonded": "N to 2 Si", "the_last_copy's_wavenumbers_cm-1": "253 473 479 678 956 3353", "structure_Å": "N 9.70 2.11 1.18; H 9.19 1.62 1.92; N -0.92 4.79 1.42; H -0.31 4.29 2.09; N -1.24 7.63 1.39; H -2.05 7.36 1.96; N 4.45 7.00 1.12; H 5.03 6.47 1.77; N 6.14 0.12 1.14; H 6.26 0.71 1.97; N 2.90 4.55 1.21; H 3.41 4.23 2.03; N -2.51 10.22 1.16; H -3.17 9.64 1.71; N 5.14 9.52 0.58; H 4.63 9.06 1.36; N 1.26 2.20 1.32; H 1.87 1.84 2.06; N 1.40 6.86 1.41; H 1.36 7.69 2.02; N 4.96 2.77 0.55; H 4.41 2.30 1.28; N 7.56 3.50 2.05; H 7.53 3.02 2.96"}}, {"copies": 13, "per_nm²": 11.7, "mean_of_all_copies_eV": {"rev-vdW-DF2": 0.03, "r²SCAN+rVV10": 0.0, "optB88-vdW": -0.06, "RPBE": 0.48}, "in_rev-vdW-DF2": {"copies_by_their_bonds": {"N to 1 Co and 2 Si": 8, "N to 1 Co and 1 Si": 3, "N to 2 Co and 1 Si": 1, "N to 1 Si": 1}, "bonds_to_the_slab_Å": {"N–Co": "1.99 to 2.26", "N–Si": "1.68 to 1.82"}, "to_the_nearest_other_copy_Å": "2.59 to 2.85", "mean_bader_charge_e": -1.35, "work_function_eV": 3.68, "largest_move_of_a_slab_atom_Å": 1.6, "the_last_copy_is_bonded": "N to 1 Co and 2 Si", "the_last_copy's_wavenumbers_cm-1": "379 543 666 927 1153 2779", "structure_Å": "N 9.69 2.32 1.20; H 9.08 2.05 1.97; N -1.07 7.74 1.42; H -1.85 7.48 2.03; N -0.38 4.91 1.41; H 0.27 4.43 2.05; N 4.53 6.90 1.10; H 5.11 6.23 1.62; N -2.64 10.07 1.08; H -3.28 9.31 1.40; N 2.95 4.44 1.11; H 3.48 4.09 1.92; N 6.07 0.33 1.07; H 6.16 1.11 1.75; N 5.00 9.59 0.64; H 4.54 9.10 1.43; N 1.29 2.15 1.26; H 1.93 1.72 1.94; N 1.65 6.94 1.37; H 1.76 7.71 2.04; N 7.09 7.58 1.21; H 6.60 7.27 2.06; N 6.08 3.28 1.92; H 5.36 3.08 2.62; N 8.19 4.89 1.15; H 7.48 4.47 1.81"}}, {"copies": 15, "per_nm²": 13.5, "mean_of_all_copies_eV": {"rev-vdW-DF2": 0.14, "r²SCAN+rVV10": 0.12, "optB88-vdW": 0.06, "RPBE": 0.63}, "in_rev-vdW-DF2": {"copies_by_their_bonds": {"N to 1 Co and 2 Si": 8, "N to 1 Si": 2, "N to 1 Co and 1 Si": 2, "N to 2 Co and 1 Si": 2, "N to 2 Co and 2 Si": 1}, "bonds_to_the_slab_Å": {"N–Co": "1.93 to 2.29", "N–Si": "1.66 to 1.84"}, "to_the_nearest_other_copy_Å": "2.61 to 2.85", "mean_bader_charge_e": -1.35, "work_function_eV": 3.85, "largest_move_of_a_slab_atom_Å": 1.52, "the_last_copy_is_bonded": "N to 2 Co and 2 Si", "the_last_copy's_wavenumbers_cm-1": "477 510 694 1092 1201 2730", "structure_Å": "N 5.64 2.71 2.11; H 5.73 3.46 2.81; N 7.13 7.58 1.20; H 6.57 7.19 1.96; N 9.76 2.24 1.19; H 9.17 1.81 1.92; N -1.08 7.66 1.49; H -1.91 7.46 2.07; N -0.36 4.80 1.47; H 0.32 4.31 2.06; N 4.57 6.84 1.10; H 4.43 7.53 1.84; N 6.15 0.23 1.02; H 6.06 0.93 1.81; N 2.94 4.39 1.14; H 3.58 3.95 1.82; N 2.89 9.35 2.13; H 2.33 9.57 2.96; N 5.07 9.56 0.54; H 4.46 9.32 1.38; N 3.62 0.67 0.52; H 3.80 1.34 1.29; N 1.36 2.07 1.18; H 1.86 1.80 2.04; N 1.65 6.86 1.41; H 1.87 7.68 2.02; N 8.27 4.91 1.19; H 7.70 4.66 2.01; N 5.60 4.64 -0.02; H 5.48 5.32 0.79"}}, {"copies": 16, "per_nm²": 14.3, "mean_of_all_copies_eV": {"rev-vdW-DF2": 0.17, "r²SCAN+rVV10": 0.15, "optB88-vdW": 0.08, "RPBE": 0.67}, "in_rev-vdW-DF2": {"copies_by_their_bonds": {"N to 1 Co and 2 Si": 8, "N to 2 Co and 2 Si": 2, "N to 1 Co and 1 Si": 2, "N to 1 Si": 2, "N to 2 Co and 1 Si": 1, "N to 2 Si": 1}, "bonds_to_the_slab_Å": {"N–Co": "1.98 to 2.22", "N–Si": "1.66 to 1.84"}, "to_the_nearest_other_copy_Å": "2.53 to 2.83", "mean_bader_charge_e": -1.38, "work_function_eV": 3.84, "largest_move_of_a_slab_atom_Å": 1.65, "the_last_copy_is_bonded": "N to 1 Co and 1 Si", "the_last_copy's_wavenumbers_cm-1": "305 381 651 751 864 3396", "structure_Å": "N 8.21 5.20 1.13; H 7.57 5.08 1.92; N 4.80 9.62 0.71; H 4.21 9.39 1.54; N 5.62 4.60 -0.04; H 5.59 5.24 0.79; N -0.99 7.51 1.58; H -1.78 7.09 2.09; N 2.86 -0.04 0.93; H 2.91 0.64 1.70; N 0.95 2.25 1.67; H 1.33 1.90 2.55; N 5.90 2.72 2.04; H 5.89 3.49 2.72; N 2.88 4.46 1.50; H 3.63 3.97 2.01; N 2.51 9.49 2.35; H 1.92 9.68 3.17; N 1.76 6.93 1.34; H 1.92 7.70 2.04; N 9.47 2.30 1.13; H 8.91 1.95 1.92; N 3.14 2.51 -0.09; H 3.73 2.24 0.73; N 5.72 0.24 1.07; H 5.60 1.00 1.80; N -0.47 4.74 1.58; H 0.05 4.09 2.18; N -4.29 7.78 0.09; H -4.00 8.48 0.83; N 4.70 6.79 1.36; H 4.69 7.46 2.15"}}, {"copies": 17, "per_nm²": 15.2, "mean_of_all_copies_eV": {"rev-vdW-DF2": 0.1, "r²SCAN+rVV10": 0.07, "optB88-vdW": 0.01, "RPBE": 0.59}, "in_rev-vdW-DF2": {"copies_by_their_bonds": {"N to 1 Co and 2 Si": 6, "N to 2 Si": 3, "N to 2 Co and 2 Si": 3, "N to 1 Si": 2, "N to 1 Co and 1 Si": 2, "N to 2 Co and 1 Si": 1}, "bonds_to_the_slab_Å": {"N–Co": "1.97 to 2.31", "N–Si": "1.63 to 1.87"}, "to_the_nearest_other_copy_Å": "2.64 to 2.87", "mean_bader_charge_e": -1.39, "work_function_eV": 4.07, "largest_move_of_a_slab_atom_Å": 1.7, "the_last_copy_is_bonded": "N to 1 Co and 2 Si", "the_last_copy's_wavenumbers_cm-1": "408 414 618 761 1256 2944", "structure_Å": "N 4.98 9.59 0.75; H 4.12 9.42 1.35; N -1.39 7.86 2.23; H -1.32 8.29 3.16; N 8.46 4.84 1.20; H 7.89 4.70 2.05; N 1.29 2.00 1.11; H 1.82 1.66 1.91; N 5.50 0.05 0.98; H 5.44 0.74 1.76; N 4.52 2.23 -0.13; H 3.95 1.77 0.59; N 5.46 2.79 2.32; H 5.99 3.13 3.12; N 9.98 2.47 1.73; H 9.19 2.03 2.22; N 7.30 2.55 -0.04; H 7.95 2.27 0.72; N 1.47 6.95 1.75; H 1.79 7.86 2.17; N 2.79 4.43 1.24; H 3.43 4.01 1.95; N -0.53 5.13 2.50; H 0.32 4.77 2.95; N 8.16 -0.13 1.85; H 7.64 0.27 2.64; N 4.38 6.89 1.17; H 4.39 7.56 1.94; N 7.00 7.33 0.91; H 6.51 6.94 1.73; N 5.56 4.72 0.11; H 5.38 5.46 0.85; N -3.03 9.48 0.13; H -3.70 9.08 0.84"}}], "denser_layers": "With 18 copies PET-MAD's relaxations left no such layer: two copies came within bonding distance (61 starts); one of the slab's atoms left its site (3 starts). DFT didn't try that count. So the last row is where the search ended, and a real layer may saturate before or after it.", "unevenness": "In rev-vdW-DF2 these counts lie above patches of a thinner and a denser layer: 6 (0.50 eV a cell), 9 (0.32 eV a cell), 15 (1.14 eV a cell), 16 (1.32 eV a cell). Either the copies gather into islands, or the denser layer rebuilds the face, or the cell or the search missed a lower arrangement.", "lower_structures": ["In rev-vdW-DF2, with 15 in the cell, a start in which two copies came within bonding distance ended 1.02 eV a cell lower, so that layer is at best metastable."], "doubts": ["Some of these results are doubtful; see the notes after them."], "notes_on_the_results": {"doubts": ["With 4, 6, 9, 11, 12, 13, 15, 16, 17 in the cell, atoms of the slab move by up to 1.7 Å, which the listed structures don't show. So those energies include a lifting of atoms or a rebuilding of the face, which wasn't searched for itself. They can lie several eV a cell above the lowest, so no further copy's energy is listed between such a row and the next."]}, "run_times": ["a search for a fragment's layers with the learned potential PET-MAD (144 atoms): 5,156 s on 16 vCPUs (AMD EPYC).", "anneals by molecular dynamics, and relaxations with a learned potential, and not DFT, 10 runs (110 to 142 atoms): 98 to 137 s each on one shared H100.", "relaxations with a learned potential, and not DFT, 10 runs (110 to 142 atoms): 1 to 4 s each on one shared H100.", "rev-vdW-DF2 relaxation of a slab in our DFT code, 38 runs (108 to 142 atoms): 32 to 259 s each on 16 vCPUs (AMD EPYC, Intel Xeon).", "rev-vdW-DF2 single point on a slab in our DFT code, with a search for lower electronic states, 12 runs (108 to 142 atoms): 19 to 642 s each on 16 vCPUs (AMD EPYC, Intel Xeon).", "r²SCAN+rVV10 single point on a slab in our DFT code, with a search for lower electronic states, 11 runs (108 to 142 atoms): 115 to 283 s each on 16 vCPUs (AMD EPYC).", "optB88-vdW single point on a slab in our DFT code, with a search for lower electronic states, 11 runs (108 to 142 atoms): 45 to 95 s each on 16 vCPUs (AMD EPYC).", "RPBE single point on a slab in our DFT code, with a search for lower electronic states, 11 runs (108 to 142 atoms): 34 to 69 s each on 16 vCPUs (AMD EPYC).", "rev-vdW-DF2 force constants of an adsorbate by finite differences in our DFT code, 10 runs (110 to 142 atoms): 204 to 323 s each on 16 vCPUs (AMD EPYC)."]}